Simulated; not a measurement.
{"formula": "Ba2SmInTe5", "space_group": "Cmc2_1", "property": "the band gap in LAK, TASK, mTASK or HLE17, semilocal stand-ins for a hybrid", "method": {"name": "a meta-GGA made for gaps, starting from the crystal as relaxed in r²SCAN+rVV10", "program": "VASP 6.6.1", "settings": {"functional": "mTASK"}, "run_in": "mTASK", "in_general": "Each meta-GGA is self-consistent on the ground state's structure and magnetic order, without spin–orbit coupling. Against measured gaps, our mean signed errors for s–p semiconductors and for insulators over 4.5 eV were: TASK +0.1 and −0.5 eV, mTASK +0.4 and +0.5, LAK −0.2 and −2.4, HLE17 −0.3 and −1.7, and r²SCAN −0.6 and −2.5. All were low for oxides with empty d shells, and TASK averaged −0.7 in oxides and fluorides. VASP gives the levels, and our own scripts find the band edges. Any check in GPAW calls Libxc through a wrapper of our own for LAK and HLE17, and makes some of its PAW files afresh.", "caveats": ["Our PAW files hold the 4f electrons of Sm in the core, as those of a trivalent ion, so its 4f moments and levels are left out unless a method treats that shell by name."]}, "values": {"band_gap_in_mTASK_in_eV": 1.73, "excess_of_the_least_direct_gap_over_the_band_gap_in_mTASK_in_eV": 0}, "structure": {"cell": {"a": 4.571, "b": 20.313, "c": 14.19}, "sites": [["Ba", "4a", 0, 0.1186, 0], ["Ba", "4a", 0, 0.1292, 0.3657], ["Sm", "4a", 0, 0.2091, 0.6646], ["In", "4a", 0, 0.4437, 0.2482], ["Te", "4a", 0, 0.0474, 0.6315], ["Te", "4a", 0, 0.2923, 0.018], ["Te", "4a", 0, 0.3107, 0.3204], ["Te", "4a", 0, 0.358, 0.6808], ["Te", "4a", 0, 0.4959, 0.9205]], "relaxed_in": "r²SCAN+rVV10", "starting_structure": "a measured one from the Crystallography Open Database"}, "notes_on_the_results": {"notes": ["Band gap in mTASK, by VASP, on the structure that r²SCAN+rVV10 gave: 1.73 eV, direct, at Γ.", "Band gap in r²SCAN+rVV10 itself, by our DFT code in the ground state: 1.01 eV, direct, at Γ."]}, "run_times": {"this_calculation": ["VASP, mTASK ground state and band-edge search (18 atoms, 20 k-points): 16 min on 16 vCPUs (AMD EPYC)."]}}